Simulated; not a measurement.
{"formula": "IrF4", "space_group": "Cmce", "property": "magnetic ground state among collinear orders", "method": {"name": "r²SCAN+rVV10", "program": "The DFT code, and the DFT code for spin–orbit coupling, in r²SCAN's locally collinear form", "known_error": "On insulators without a U in our tests, it told rightly whether a magnet has a net moment or is an antiferromagnet in 124 of 135, missed measured ordered moments by 0.4 μB on average, and gave an order to 9 of 22 that really have none. Its competing phases and elements may have used any of our builds. Put on one zero, their energies agreed within 0.13 meV per atom in nine of ten, but about one magnetic run in fifty ended in another state."}, "notes": ["The moments are spins alone, and a site's is that within a sphere whose radius is about 0.4 of its atom's shortest bond. That holds only a third to three quarters of a 4d or 5d ion's spin.", "A label such as F2 counts that element's sites, in the structure's order.", "The values with spin–orbit coupling rest on a further run, with no atom moved and the spins started along c. All the others leave it out.", "Without a U, the gap in r²SCAN+rVV10 of a compound with moments on an open d shell can be several times too narrow.", "The magnetic orders were compared without spin–orbit coupling, which is strong on Ir, and can change which is lowest."], "caution": "Some of these results are doubtful; see the notes after them.", "structure": {"cell": {"a": 5.484, "b": 9.45, "c": 4.682}, "sites": [["Ir", "4a", 0, 0, 0], ["F", "8e", 0.25, 0.0882, 0.25], ["F", "8f", 0, 0.1559, 0.7499]], "relaxed_in": "r²SCAN+rVV10", "starting_structure": "a calculated one from the Alexandria database"}, "values": {"magnetic_order": "ferromagnetic", "kind_of_order_is_decided_in_this_method": false, "net_moment_μB_per_formula_unit": 1.0, "magnetisation_T": 0.19, "site_moments_μB": {"Ir": 0.45, "F2": 0.14}, "with_spin_orbit": {"sizes_of_spin_moments_μB": {"Ir": 0.14}, "net_spin_moment_μB_per_formula_unit": 0.28}, "without_it_on_the_same_k_points": {"sizes_of_spin_moments_μB": {"Ir": 0.45}, "net_spin_moment_μB_per_formula_unit": 1.0}, "list_of_orders": [{"order": "spins opposed in none of the Ir–Ir pairs at 3.62 Å, none at 4.63 Å and all at 5.22 Å", "energy_meV_per_magnetic_atom": -0.6}, {"order": "parallel spins", "energy_meV_per_magnetic_atom": 0}, {"order": "spins opposed in half of the Ir–Ir pairs at 3.62 Å, all at 4.63 Å and half at 5.22 Å", "energy_meV_per_magnetic_atom": 0.5}, {"order": "spins opposed in half of the Ir–Ir pairs at 3.62 Å, none at 4.63 Å and half at 5.22 Å", "energy_meV_per_magnetic_atom": 1.7}, {"order": "spins opposed in all of the Ir–Ir pairs at 3.62 Å, none at 4.63 Å and all at 5.22 Å", "energy_meV_per_magnetic_atom": 2.9}]}, "ground_state": {"method": "r²SCAN+rVV10", "program": "The DFT code, and the DFT code for spin–orbit coupling, in r²SCAN's locally collinear form", "energy_above_hull_meV_per_atom": 43}, "notes_on_the_results": {"notes": ["By their coarse meshes of k-points, the list's energies can be several meV off.", "The crystal lies 43 meV per atom above another structure of this formula, one from the Materials Project in space group Fdd2.", "The magnetic order is undecided, since an order that lay near or below parallel spins in rougher runs has no final run on this structure. The values are for the lowest that has one.", "This is the lowest state found from 14 collinear starts. The list's distances and energies, per Ir, are from rougher runs with fewer k-points, on the structure to which parallel spins first relaxed. With the two compared states relaxed and with the full k-points, the best other state (spins opposed in half of the pairs at 3.62 Å, all at 4.63 Å and half at 5.22 Å) lies 1.2 meV per Ir higher. The list leaves out further states, from +3.3 up.", "Parallel spins gain 15.5 meV per Ir by a distortion that changes the crystal's symmetry, to which an opposed order led.", "A distortion to a lower symmetry strains the crystal by up to 0.4% and shifts atoms by up to 0.09 Å, which is averaged out in the structure that is given. Before that averaging, Ir has 6 F (2 at 1.88, 2 at 1.97 and 2 at 2.00 Å).", "Another order, which lay 0.6 meV per Ir below parallel spins in the rougher runs, has no final run on this state's structure. So their lead may be smaller.", "The two runs' gaps are 0.49 eV with the coupling and 0.29 eV without it, and the gap that is given adds that change to the ground state's own. With the coupling, single spins ended up to 29° from their starting order and axis, so its changes include that.", "With spin–orbit coupling, Ir's spin density can point many ways within each atom, and r²SCAN has no unique form for that. The run with it takes the locally collinear form, which follows the spin's direction at each point. The gap and Ir's spin can depend strongly on that choice, and on the code. The projected form, which is the DFT code's default and takes only the spin along one axis, tends to give narrower gaps, and the multicollinear form wider ones. None is known to be the most accurate.", "The integral of the spin density's size, whatever its direction, is 1.01 μB per formula unit with the coupling and 1.06 without it."]}}